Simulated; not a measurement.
{"formula": "Hf4Fe2Sn5", "space_group": "P2/m", "property": "orbital make-up of the electronic states", "method": {"name": "r²SCAN, with Löwdin's projections of the states", "program": "our DFT code", "known_error": "In our tests on 61 crystals, our DFT code and VASP agreed within 0.05 eV on a centre and 1 point on a share nine times in ten, but another choice of orbitals often changes a share by 10 to 60% of itself, and typically moves a centre by 0.1 eV, or by 0.3 for an early metal's d and 0.7 for a metal's p."}, "notes": ["Our DFT code projects the states on free atoms' orbitals, made orthogonal by Löwdin's method, and our own script averages over energy, so counts and shares are approximate.", "A shell's centre is the mean energy of the middle 80% of its filled states, over all its element's atoms, and its marks are the means around their 10% and 90% points. Its count includes its share of the bonds, so a formally empty shell has one too.", "Energies are from the Fermi level, and states are counted down to −12 eV, or −17 for Hf 5d, Sn 5s and Sn 5p. A shell may have gaps between its marks, so its centre is a mean and needn't be a level. Weight in a distant band can pull a mark far out, and the centre too.", "Densities of states are of both spins, and are converged to about 5%, except beside narrow peaks and in dips. Those at the Fermi level are averaged over about 0.1 eV, so beside a steep edge they take in its tail.", "The rest of the states lies in shells that aren't named, such as most elements' outer s, or in no orbital, as between the atoms. Most metals' empty p shells aren't projected on, so their neighbours' counts and shares take in part of that weight.", "These states are calculated without spin–orbit coupling, which would split Hf 5d and Sn 5p.", "The remaining notes are on the crystal's structure and ground state.", "r²SCAN puts the magnetic metals Cr, Fe and Co too low in energy beside many of their compounds, so one that has been made can seem unstable, most of all where that element is among its competing phases.", "r²SCAN can give a metal moments that are too large, or that the real one lacks, and can choose the wrong order."], "caution": "The crystal's structure or ground state is in some doubt; see the notes after the results.", "values": {"filled_shells": {"Hf 5d": {"electrons_per_atom": 3.2, "centre_eV": -2.57, "lower_mark_eV": -6.2, "upper_mark_eV": -0.7}, "Fe 3d": {"electrons_per_atom": 6.9, "centre_eV": -1.93, "lower_mark_eV": -3.4, "upper_mark_eV": -0.7}, "Sn 5s": {"electrons_per_atom": 1.4, "centre_eV": -7.96, "lower_mark_eV": -10.6, "upper_mark_eV": -2.8}, "Sn 5p": {"electrons_per_atom": 2.7, "centre_eV": -3.68, "lower_mark_eV": -7.8, "upper_mark_eV": -1.0}}, "states_at_the_fermi_level_per_eV_per_atom": 0.4, "mean_states_per_eV_per_atom_in_ranges_from_the_fermi_level": {"−1.5 to 0 eV": 0.72, "−0.3 to 0 eV": 0.41, "0 to 0.3 eV": 0.4, "0 to 1.5 eV": 0.67}, "shares_at_the_fermi_level_percent": {"Hf 5d": 37, "Sn 5p": 25, "Fe 3d": 25, "Sn 5s": 6, "the rest": 6}, "states_at_the_fermi_level_per_eV_per_atom_of_its_element": {"Hf 5d": 0.41, "Fe 3d": 0.56, "Sn 5s": 0.049, "Sn 5p": 0.23}}, "structure": {"cell": {"a": 7.421, "b": 3.284, "c": 9.171, "beta": 92.77}, "sites": [["Hf", "2m", 0.3028, 0, 0.1504], ["Hf", "2m", 0.2983, 0, 0.5641], ["Fe", "2n", 0.4187, 0.5, 0.3617], ["Sn", "1b", 0, 0.5, 0], ["Sn", "2n", 0.0465, 0.5, 0.3368], ["Sn", "2n", 0.3569, 0.5, 0.8563]], "relaxed_in": "r²SCAN", "starting_structure": "a calculated one from the Alexandria database"}, "ground_state": {"method": "r²SCAN", "program": "our DFT code", "energy_above_hull_meV_per_atom": 103, "magnetic_order": "antiferromagnetic"}, "notes_on_the_results": {"notes": ["Within 1.5 eV of the Fermi level the density of states, per eV and atom and averaged over about 0.1 eV, is highest (1.13) at the upper end of that range. Within 1.5 eV of the Fermi level it is lowest (0.39) at +0.10 eV.", "The remaining notes are on the crystal's structure and ground state.", "Against the structure on which the magnetic orders were first compared, the lowest one's relaxation strains the crystal by up to 1.0% and shifts atoms by up to 0.05 Å."]}, "run_times": {"this_property": ["Our DFT code, r²SCAN single point with density of states (11 atoms, 220 k-points, 1,260-point k-mesh for the density of states, spin-polarised): 7.4 min on 16 vCPUs (Intel Xeon)."]}}